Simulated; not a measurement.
{"formula": "Ag2ZnSiTe4", "space_group": "I-4", "property": "second-order optical susceptibility", "method": {"name": "r²SCAN perturbation theory to third order, for the electrons at low frequency with the ions held, on the structure from r²SCAN+rVV10", "program": "The DFT code, with our own scripts for the figures over directions", "known_error": "In our tests on CdTe, ZnGeP₂, GaAs and ZnO, whose gaps in r²SCAN are under 1.5 eV, the largest entries were 1.2, 1.2, 1.35 and 3.2 times those measured with infrared light (ZnO's by Zu et al., arXiv:2304.14532), and a smaller entry was far rougher."}, "notes": ["The response has local fields but no excitons, and keeps r²SCAN's own gap, which is about 1.1 eV on its k-mesh, though a mesh can miss the band edges.", "d is half of χ⁽²⁾, in Voigt's notation with x, y and z along a, b and c. Symmetry, and Kleinman's at low frequency, gives the entries that aren't listed, and all change sign in the inverted crystal.", "A powder's d is Kurtz and Perry's root mean square over orientations, which ignores phase matching. The largest d is a size, without its sign.", "Miller's ratio is the powder's d over the cube of the mean linear susceptibility.", "The values leave out spin–orbit coupling.", "The remaining notes are on the crystal's structure and ground state.", "r²SCAN+rVV10 puts Cu's and Ag's filled d levels too high, so such a compound's gap is typically 0.6 to 1.1 eV too narrow, and can close.", "With spin–orbit coupling a gap in r²SCAN+rVV10 is usually too narrow, so it needn't be nearer the real one than the gap without."], "caution": "Some of these results are doubtful; see the notes after them.", "structure": {"cell": {"a": 6.303, "c": 11.82}, "sites": [["Ag", "2a", 0, 0, 0], ["Ag", "2c", 0, 0.5, 0.25], ["Zn", "2b", 0, 0, 0.5], ["Si", "2d", 0, 0.5, 0.75], ["Te", "8g", 0.2242, 0.2593, 0.627]], "relaxed_in": "r²SCAN+rVV10", "starting_structure": "a calculated one, made by putting other elements into a structure from the Materials Project or the Crystallography Open Database and relaxing it with the learned potential PET-OMat"}, "values": {"powder_d_pm_per_V": 95.1, "largest_d_with_pump_and_harmonic_polarised_alike_pm_per_V": 130, "light_polarised_for_that_d": "at θ = 55° from z and φ = −43° from x", "d_pm_per_V": {"d14": 112, "d31": -8.27}, "refractive_indices_for_light_polarised": {"across c": 3.047, "along c": 3.039}, "miller_ratio_pm_per_V": 0.168}, "ground_state": {"method": "r²SCAN+rVV10", "program": "dft", "energy_above_hull_meV_per_atom": 1, "magnetic_order": "none"}, "notes_on_the_results": {"notes": ["The k-points, the basis and the real-space grids leave an error of up to about 8% of the largest entry of χ⁽²⁾. That is the program's own bound, whose part from the k-points was 2 to 25 times the true error in our tests."]}, "run_times": {"this_property": ["r²SCAN DFPT Raman tensors and χ⁽²⁾ with their ground state (8 atoms, 4×4×4 k-mesh, 640-point k-mesh for the field's response in a reduced basis): 48 min on 16 vCPUs (AMD EPYC)."]}}